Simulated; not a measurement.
{"formula": "LaCrSi", "space_group": "Pnma", "property": "electric field gradients and quadrupole couplings", "method": {"name": "r²SCAN", "program": "dft", "known_error": "In our tests on 74 crystals, none a known magnet or with a U, 83 quadrupole couplings lay typically 10% from the measured ones, but small ones can be far off, and in four salts with nearly degenerate d orbitals Fe's Mössbauer splittings were mostly 1.6 to 3 times too large."}, "notes": ["The gradients are for atoms at rest. Vzz is the tensor's principal value of largest size. A coupling is the size of eQVzz/h, for the isotope's tabulated quadrupole moment Q (Stone, IAEA, INDC(NDS)-0833, 2021).", "The gradients are those of the magnetic state, whose order, uneven filling of the orbitals or slight distortion can give a site a gradient or an asymmetry that the structure's symmetry forbids. Where it makes a site's atoms differ, the largest is given. An NQR line leaves out the hyperfine field of that order, which would split it.", "The remaining notes are on the crystal's structure and ground state.", "r²SCAN puts the magnetic metals Cr, Fe and Co too low in energy beside many of their compounds, so one that has been made can seem unstable, most of all where that element is among its competing phases.", "r²SCAN can choose the wrong magnetic order, or give one to a crystal that really has none."], "caution": "Some of these results are doubtful; see the notes after them.", "structure": {"cell": {"a": 7.505, "b": 4.491, "c": 7.83}, "sites": [["La", "4c", 0.002, 0.25, 0.1937], ["Cr", "4c", 0.1538, 0.25, 0.5711], ["Si", "4c", 0.2991, 0.25, 0.8977]], "relaxed_in": "r²SCAN", "starting_structure": "a guess, made by putting other elements into a known structure and scaling its cell"}, "values": {"sites": {"La": {"Vzz_1e21_V_per_m2": 9.4, "asymmetry": 0.31, "Vzz_axis": "at 49° to its shortest bond (to Cr)", "isotope": "139La", "quadrupole_coupling_size_MHz": 46.8, "highest_NQR_line_MHz": 9.94}, "Cr": {"Vzz_1e21_V_per_m2": 0.9, "asymmetry": 0.82, "isotope": "53Cr", "quadrupole_coupling_size_MHz": 3.26, "highest_NQR_line_MHz": 1.8}, "Si": {"Vzz_1e21_V_per_m2": 1.52, "asymmetry": 0.11}}}, "ground_state": {"method": "r²SCAN", "program": "dft", "energy_above_hull_meV_per_atom": 44, "magnetic_order": "antiferromagnetic"}, "notes_on_the_results": {"notes": ["Where the asymmetry is near 1, Vzz's sign and axis say little.", "The remaining notes are on the crystal's structure and ground state.", "Another structure of this formula, one built by analogy with a form of LaMnSi, in space group P4/nmm, lies 29 meV per atom below the crystal.", "Calculated moments can open a gap as narrow as this crystal's in one that is really a metal, as r²SCAN's do in TaSe₂, though a real gap may also be wider."]}, "run_times": {"this_property": ["r²SCAN single point with electric field gradients (12 atoms, 160 k-points, spin-polarised): 32 s on 16 vCPUs (AMD EPYC)."]}}